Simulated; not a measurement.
{"formula": "VCo4Al5", "space_group": "P4/mmm", "property": "plasma frequency and Fermi velocity", "method": {"name": "r²SCAN", "program": "The DFT code and BoltzTraP2 26.3.1", "known_error": "In our tests on 28 metals, its plasma frequencies missed the measured ones by 13% in the median and were mostly too high, most of all in the magnets Fe and FeSn, at 1.7 and 2.6 times the measured."}, "notes": ["BoltzTraP2 interpolated the bands from 225 irreducible k-points. The sums over the Fermi surface are at 300 K, without spin–orbit coupling. The plasma frequency is Drude's, unscreened. All electrons are taken to have one mean free path λ, which isn't calculated. Correlations that make electrons heavier are left out.", "These are the figures of the magnetic order that is given, and can change much with that order.", "The remaining notes are on the crystal's structure and ground state.", "r²SCAN puts the magnetic metals Cr, Fe and Co too low in energy beside many of their compounds, so one that has been made can seem unstable, most of all where that element is among its competing phases.", "r²SCAN can give a metal moments that are too large, or that the real one lacks, and can choose the wrong order."], "structure": {"cell": {"a": 2.784, "c": 15.548}, "sites": [["V", "1a", 0, 0, 0], ["Co", "2g", 0, 0, 0.2182], ["Co", "2g", 0, 0, 0.4063], ["Al", "1d", 0.5, 0.5, 0.5], ["Al", "2h", 0.5, 0.5, 0.1251], ["Al", "2h", 0.5, 0.5, 0.3123]], "relaxed_in": "r²SCAN", "starting_structure": "a calculated one from the Alexandria database"}, "values": {"plasma_frequency_eV": 2.54, "rms_fermi_velocity_1e5_m_per_s": 3.89, "resistivity_times_mean_free_path_1e-16_ohm_m2": 30.7, "lowest_plasma_frequency_eV": 1.25, "highest_plasma_frequency_eV": 2.98, "resistivity_times_mean_free_path_along_best_axis_1e-16_ohm_m2": 22.6, "resistivity_times_mean_free_path_along_worst_axis_1e-16_ohm_m2": 111}, "ground_state": {"method": "r²SCAN", "program": "dft", "energy_above_hull_meV_per_atom": 11, "magnetic_order": "antiferromagnetic"}, "notes_on_the_results": {"notes": ["The plasma frequency is 2.98 eV in the ab plane and 1.25 along c, with a root mean square of 2.54. On their own k-mesh, these sums have 0.20 states per eV and atom at the Fermi level.", "The resistivity times λ is 22.6 × 10⁻¹⁶ Ω m² in the ab plane and 111 along c, with a harmonic mean of 30.7."]}, "run_times": {"this_property": ["r²SCAN single point with band energies, 5 runs (20 atoms, 392 k-points, spin-polarised): from 18 s (bands at 44 k-points) to 71 s (bands at 320 k-points) on 16 vCPUs (AMD EPYC), summing to 3.7 min.", "BoltzTraP2, band interpolation and Boltzmann transport, 3 runs (20 atoms, 24 bands): from 5 s (44 irreducible k-points) to 5 s (225 irreducible k-points) on 4 vCPUs (AMD EPYC), summing to 15 s.", "Together these used 61 vCPU-minutes."]}}